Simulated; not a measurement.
{"formula": "ZrMnFe", "space_group": "Amm2", "property": "a calculation that gave no result", "of": {"calculation": "magnetocrystalline anisotropy", "settings": {"functional": "r2SCAN", "self-consistent": false}}, "method": {"name": "magnetocrystalline anisotropy, for the crystal as relaxed in r²SCAN", "program": "dft"}, "notes": ["The remaining notes are on the crystal's structure and ground state.", "r²SCAN puts the magnetic metals Cr, Fe and Co too low in energy beside many of their compounds, so one that has been made can seem unstable, most of all where that element is among its competing phases.", "r²SCAN can give a metal moments that are too large, or that the real one lacks, and can choose the wrong order.", "r²SCAN's large moments on Mn made several metals' volumes over 5% too large in our tests."], "caution": "The crystal's structure or ground state is in some doubt; see the notes after the results.", "structure": {"cell": {"a": 8.276, "b": 5.062, "c": 8.956}, "sites": [["Zr", "4c", 0.1929, 0, 0], ["Zr", "4c", 0.3164, 0, 0.3341], ["Mn", "2a", 0, 0, 0.4936], ["Mn", "2b", 0.5, 0, 0.8351], ["Mn", "4d", 0, 0.2485, 0.2452], ["Fe", "4c", 0.254, 0, 0.665], ["Fe", "4e", 0.5, 0.249, 0.5851]], "relaxed_in": "r²SCAN", "starting_structure": "a calculated one from the Materials Project"}, "ground_state": {"method": "r²SCAN", "program": "dft", "energy_above_hull_meV_per_atom": 43, "magnetic_order": "ferrimagnetic"}, "notes_on_the_results": {"notes": ["The anisotropy is not settled, since the spins' response to spin–orbit coupling comes out unstable. An unstable response may be the method's fault, or the calculated collinear order may be no minimum.", "The remaining notes are on the crystal's structure and ground state.", "In its magnetic order, a distortion strains the crystal by up to 1.0% and shifts atoms by up to 0.05 Å, which is averaged out in the structure that is given."]}, "run_times": {"this_calculation": ["r²SCAN single point with force-theorem magnetic anisotropy, stopped by an error, 3 runs (12 atoms, 224 k-points, spin-polarised): 2.2 to 4.1 min each on 16 vCPUs (AMD EPYC), summing to 8.6 min."]}}